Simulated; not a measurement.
{"formula": "NH4V(NH3)O(PO4)", "space_group": "P2_1", "property": "electronic permittivity and Born charges", "method": {"name": "HSE06 perturbation theory, with the ions held, on the structure from r²SCAN+U+rVV10 (U = 1 eV on V), in its magnetic order", "program": "dft", "known_error": "In our tests of HSE06 on 15 magnetic insulators, beside four in which it gave no value or didn't finish, the electronic permittivity was typically 6% from the measured one, and no crystal's mean error was much over 10%, except in two compounds of Eu, whose values were 20 and 51% too high, but no tested crystal was molecular or hydrogen-bonded or was made of layers or chains."}, "notes": ["The indices and the reflectance, at normal incidence, hold well below the gap and above the vibrations, and the polarisability is by Clausius and Mossotti's relation. A single permittivity is a mean over directions, and the single index and the reflectance follow from the mean electronic permittivity. The principal indices are listed lowest first, and the birefringence is their spread.", "Tensors have x along a and y in the plane of a and b, and a Born tensor is that of the atom at its site's listed position, with a row for each direction of the field. An element's sites are numbered in the structure's order.", "The structure's stability wasn't tested in HSE06.", "The remaining notes are on the crystal's structure and ground state.", "r²SCAN+U+rVV10 can choose the wrong magnetic order, or give one to a crystal that really has none.", "A U can give moments to a compound with one d electron that really has none, as it does the metal SrVO₃, and VO₂, whose ions really pair."], "caution": "The crystal's structure or ground state is in some doubt; see the notes after the results.", "structure": {"cell": {"a": 6.727, "b": 4.869, "c": 8.317, "beta": 90.19}, "sites": [["V", "2a", 0.1472, 0, 0.3364], ["P", "2a", 0.1293, 0.0453, 0.7242], ["O", "2a", 0.0323, 0.7182, 0.1894], ["O", "2a", 0.0782, 0.7394, 0.7258], ["O", "2a", 0.1214, 0.1679, 0.5499], ["O", "2a", 0.3282, 0.1426, 0.245], ["O", "2a", 0.3334, 0.0849, 0.7991], ["N", "2a", 0.3333, 0.5652, 0.9837], ["N", "2a", 0.3351, 0.6898, 0.4396], ["H", "2a", 0.2052, 0.5927, 0.0502], ["H", "2a", 0.2608, 0.5191, 0.4774], ["H", "2a", 0.3479, 0.7272, 0.9057], ["H", "2a", 0.3243, 0.3865, 0.9163], ["H", "2a", 0.437, 0.6328, 0.3546], ["H", "2a", 0.4134, 0.7566, 0.5371], ["H", "2a", 0.4522, 0.5568, 0.0611]], "relaxed_in": "r²SCAN+U+rVV10 (U = 1 eV on V)", "starting_structure": "a measured one from the Crystallography Open Database"}, "values": {"electronic_permittivity": 2.74, "refractive_index": 1.66, "principal_refractive_indices": [1.62, 1.67, 1.676], "birefringence": 0.056, "reflectance_below_the_gap": 0.061, "electronic_polarisability_Å3_per_formula_unit": 11.9, "electronic_permittivity_tensor": [[2.78, 0, -0.03], [0, 2.81, 0], [-0.03, 0, 2.63]], "born_charges_e": [{"site": "V", "mean": 3.17, "tensor": [[3.26, 0.13, -0.19], [-0.02, 3.43, -0.01], [-0.25, 0, 2.81]]}, {"site": "P", "mean": 3.6, "tensor": [[3.59, 0.26, 0.05], [-0.35, 3.97, 0.14], [0.57, -0.12, 3.25]]}, {"site": "O1", "mean": -1.76, "tensor": [[-1.77, -0.58, 0.22], [-0.81, -1.96, -0.17], [0.22, -0.2, -1.54]]}, {"site": "O2", "mean": -1.77, "tensor": [[-1.6, -0.9, -0.2], [-0.87, -2.71, -0.17], [-0.3, -0.14, -1.0]]}, {"site": "O3", "mean": -1.78, "tensor": [[-1.14, 0.14, 0.31], [0.19, -1.55, 0], [0.09, 0.01, -2.65]]}, {"site": "O4", "mean": -1.29, "tensor": [[-1.7, -0.54, 0.58], [-0.49, -1.05, 0.26], [0.61, 0.31, -1.11]]}, {"site": "O5", "mean": -1.88, "tensor": [[-2.38, -0.2, -0.49], [-0.06, -1.58, -0.11], [-0.66, -0.15, -1.68]]}, {"site": "N1", "mean": -0.81, "tensor": [[-0.72, 0.02, 0], [0.08, -0.79, -0.13], [0.11, -0.14, -0.91]]}, {"site": "N2", "mean": -0.79, "tensor": [[-0.93, 0.27, -0.02], [0.22, -0.94, 0.18], [0, 0.14, -0.52]]}, {"site": "H1", "mean": 0.58, "tensor": [[0.64, -0.15, -0.39], [-0.2, 0.31, 0.13], [-0.52, 0.16, 0.78]]}, {"site": "H2", "mean": 0.36, "tensor": [[0.34, 0.12, -0.05], [0.21, 0.51, -0.06], [-0.08, -0.08, 0.22]]}, {"site": "H3", "mean": 0.53, "tensor": [[0.38, -0.1, 0.06], [-0.03, 0.67, -0.27], [0.02, -0.33, 0.54]]}, {"site": "H4", "mean": 0.6, "tensor": [[0.28, 0.14, 0.07], [0, 0.87, 0.42], [0.05, 0.52, 0.64]]}, {"site": "H5", "mean": 0.4, "tensor": [[0.6, -0.04, -0.26], [-0.06, 0.26, 0.1], [-0.15, 0, 0.36]]}, {"site": "H6", "mean": 0.29, "tensor": [[0.37, -0.01, 0.03], [-0.04, 0.29, -0.02], [-0.03, 0.07, 0.22]]}, {"site": "H7", "mean": 0.55, "tensor": [[0.77, 0.04, 0.28], [0.02, 0.28, 0.01], [0.32, -0.01, 0.59]]}]}, "ground_state": {"method": "r²SCAN+U+rVV10", "program": "dft", "energy_above_hull_meV_per_atom": 0, "magnetic_order": "ferromagnetic", "kind_of_order_is_decided_in_this_method": false}, "notes_on_the_results": {"notes": ["The remaining notes are on the crystal's structure and ground state.", "The magnetic order is undecided, since the lowest states are too close to rank with confidence."]}, "run_times": {"this_property": ["HSE06 single point (32 atoms, 18 k-points, spin-polarised): 2.0 min on 16 vCPUs (AMD EPYC).", "HSE06 DFPT permittivity and Born charges with their ground state (32 atoms, 18 k-points, further k-points of its own for the field's response, spin-polarised): 5.9 min on 32 vCPUs (Intel Xeon).", "Together these used 3.7 vCPU-hours."]}}